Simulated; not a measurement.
{"formula": "ZnGeN2", "space_group": "Pna2_1", "property": "an insulator's gap by GW with its levels iterated, and r²SCAN's screening held", "method": {"name": "evGW₀, starting from the crystal as relaxed in r²SCAN", "program": "VASP 6.6.1; our DFT code", "as_run": ["evGW₀, by VASP on top of our DFT code's G₀W₀, on the structure that r²SCAN relaxed in our DFT code, without spin–orbit coupling or phonons. The levels in G are iterated, while the orbitals and the screening stay r²SCAN's. G₀W₀'s gap includes the effect of the self-energy's off-diagonal terms."], "by_quantity": ["band gap, least direct gap: evGW₀"], "in_general": "The quasiparticle levels are put back into the Green's function until they reproduce themselves, while the orbitals and the screening stay r²SCAN's. That suits s and p semiconductors, and fails where r²SCAN's bands are poor. Spin–orbit coupling and phonons are left out. On nine simple solids it missed measured gaps, with phonons' effect removed, by 0.1 eV on average and 0.4 at worst. Those tests extrapolated the basis, where this calculation takes our DFT code's correction for it, and their errors needn't hold where compact d or f levels form a band edge. None of these tests had the self-energy's off-diagonal terms. Our DFT code calculates the first step and VASP the further cycles. Our own scripts extrapolate the first step in k-points, apply our DFT code's correction for the incomplete basis and the effect of its off-diagonal terms, add the cycles' change, and interpolate onto denser bands."}, "caution": "Some of these results are doubtful; see the notes after them.", "values": {"band_gap_by_evGW₀_in_eV": 3.82, "least_direct_gap_by_evGW₀_in_eV": 3.82}, "structure": {"cell": {"a": 5.447, "b": 6.425, "c": 5.188}, "sites": [["Zn", "4a", 0.0837, 0.1246, 0], ["Ge", "4a", 0.0767, 0.6254, 0.0008], ["N", "4a", 0.0661, 0.61, 0.3595], ["N", "4a", 0.0979, 0.1403, 0.3929]], "relaxed_in": "r²SCAN", "starting_structure": "a measured one from the Crystallography Open Database"}, "notes_on_the_results": {"notes": ["evGW₀, by VASP on top of our DFT code's G₀W₀, on the structure that r²SCAN relaxed in our DFT code, without spin–orbit coupling or phonons. The levels in G are iterated, while the orbitals and the screening stay r²SCAN's. G₀W₀'s gap includes the effect of the self-energy's off-diagonal terms.", "Band gap by evGW₀: 3.82 eV, direct, at Γ.", "Between the two edge states r²SCAN gives a gap of 2.30 eV, one step of GW from it gives 3.60 and evGW₀ gives 3.82.", "One step keeps only the share Z of the correction, 0.78 at the top and 0.82 at the bottom.", "Convergence: the first step is our DFT code's, extrapolated in its k-mesh, and with that program's own correction for its incomplete basis, which VASP's cycles lack. The first step also has the self-energy's off-diagonal terms, which let the bands mix and change its gap by −0.06 eV. The cycles lack those too. What the cycles add to it is VASP's, on 16 k-points with the screening cut off at 100 eV. The numerical error is about ±0.26 eV, its largest part from the first step. That error's share from the basis isn't measured for this crystal, but is taken as 40% of G₀W₀'s correction for it, and at least 0.25 eV, with more for the cycles.", "The compact d levels of Zn converge very slowly with the basis in GW, so where they form a band edge, the gap rests on our DFT code's correction for that basis, and may be off by a few tenths of an eV. But its accuracy isn't established for Zn, where the error may be larger. Where r²SCAN mixes Zn's filled 3d levels into the valence top, the off-diagonal terms can undo part of that and raise the top, though no second code has checked by how much. The weights Z, the gaps between the same states and any remark on the bands' order are for the states before they mix.", "The self-energy's off-diagonal terms, which G₀W₀ usually leaves out, are included here. They change its band gap by −0.06 eV, and that figure may be off by an amount that isn't measured for this crystal."], "on_the_method": {"caveats": ["The compact d levels of Zn converge very slowly with the basis in GW, so where they form a band edge, the gap rests on our DFT code's correction for that basis, and may be off by a few tenths of an eV. But its accuracy isn't established for Zn, where the error may be larger.", "The self-energy's off-diagonal terms, which G₀W₀ usually leaves out, are included here. They change its band gap by −0.06 eV, and that figure may be off by an amount that isn't measured for this crystal.", "The numerical error is about ±0.26 eV, its largest part from the first step. That error's share from the basis isn't measured for this crystal, but is taken as 40% of G₀W₀'s correction for it, and at least 0.25 eV, with more for the cycles."], "uncertainty_of_the_calculation": {"band gap": "0.26 eV"}}}, "run_times": {"this_calculation": ["Our DFT code, G₀W₀@r²SCAN quasiparticle energies with their ground state (16 atoms, 16 k-points, 484 bands, 100 eV screening cutoff): 26 s on 4 vCPUs (AMD EPYC).", "Our DFT code, G₀W₀@r²SCAN quasiparticle energies with their ground state (16 atoms, 32 k-points, 484 bands, 100 eV screening cutoff): 23 s on 16 vCPUs (AMD EPYC).", "Our DFT code, G₀W₀@r²SCAN quasiparticle energies without the basis correction, with their ground state (16 atoms, 32 k-points, 484 bands, 100 eV screening cutoff): 54 s on 4 vCPUs (AMD EPYC).", "Our DFT code, G₀W₀@r²SCAN quasiparticle energies with the basis correction, with their ground state (16 atoms, 32 k-points, 332 bands, 101 eV screening cutoff): 60 s on 4 vCPUs (AMD EPYC).", "Our DFT code, G₀W₀@r²SCAN quasiparticle energies with the basis correction and off-diagonal terms, with their ground state (16 atoms, 32 k-points, 332 bands, 101 eV screening cutoff): 1.8 min on 4 vCPUs (Intel Xeon).", "Our DFT code, r²SCAN single point with band energies (16 atoms, 54 k-points, bands at 7 k-points): 8 s on 4 vCPUs (AMD EPYC)."]}}